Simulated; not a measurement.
{"formula": "TiP2", "space_group": "Pnma", "property": "relaxed structure and formation energy", "method": {"name": "r²SCAN", "program": "dft", "known_error": "On compounds other than oxides and halides in our tests, it missed measured formation enthalpies by 0.06 eV per atom and volumes by 1.6% on average. Its competing phases and elements may have used any of our builds. Put on one zero, their energies agreed within 0.13 meV per atom in nine of ten, but about one magnetic run in fifty ended in another state."}, "notes": ["A learned potential took the relaxation's first steps, and DFT finished it. No distortion of lower symmetry was looked for, except any that an order of spins or orbitals brings, so the crystal may be unstable against one.", "The hull is built from a list of measured and predicted phases of these elements, in the same method. Most of those were relaxed by a learned potential and then loosely by DFT, which in a few left the potential's cell as it was.", "In our tests the cohesive energies of 22 transition metals missed by 0.4 eV per atom on average, and a compound carries its elements' errors in proportion.", "The states at the Fermi level are averaged over about 0.1 eV.", "A label such as P1 counts that element's sites, in the structure's order.", "The formation energy is relative to ω-Ti (lower in r²SCAN than its usual form) and black P (measured enthalpies usually start from red P or else from white P, which lies higher)."], "values": {"formation_energy_eV_per_atom": -0.884, "energy_above_hull_meV_per_atom": 0, "cohesive_energy_eV_per_atom": 4.7, "band_gap_eV": 0.0, "states_at_fermi_level_per_eV_per_atom": 0.2, "unenhanced_sommerfeld_coefficient_mJ_per_K2_per_mol_of_atoms": 0.46, "density_g_per_cm3": 4.28, "volume_Å3_per_atom": 14.22, "magnetic_order": "none", "dimensions_of_bonding": 3, "is_polar": false, "nearest_neighbours_Å": {"P–P": 2.34, "Ti–P": 2.53}, "neighbours": {"Ti": "9 P at 2.53 to 2.66 Å", "P1": "5 Ti (2 at 2.58, 2 at 2.60 and 1 at 2.66 Å) and 2 P at 2.58 Å", "P2": "4 P (2 at 2.34 and 2 at 2.58 Å) and 4 Ti (1 at 2.53, 2 at 2.55 and 1 at 2.61 Å)"}, "shortest_distances_of_other_pairs_Å": {"Ti–Ti": 3.35}, "lowest_mixture_of_other_formulas": [{"formula": "TiP", "space_group": "P6_3/mmc", "share_of_atoms": 0.667, "formation_energy_eV_per_atom": -1.314, "structure_is_from": "the Materials Project"}, {"formula": "P", "space_group": "P2/c", "share_of_atoms": 0.333, "formation_energy_eV_per_atom": -0.02, "lies_below_the_elements_reference": true}], "energy_above_that_mixture_meV_per_atom": -1}, "measured": ["Measured on TiP2 (phase not stated): density 4.272 g/cm³ (X-ray)."], "structure": {"cell": {"a": 6.158, "b": 3.351, "c": 8.268}, "sites": [["Ti", "4c", 0.2329, 0.25, 0.166], ["P", "4c", 0.0884, 0.25, 0.8624], ["P", "4c", 0.1208, 0.25, 0.46]], "relaxed_in": "r²SCAN", "before_relaxation": {"source": "a calculated one from the Materials Project", "space_group": "Pnma", "cell": {"a": 6.17, "b": 3.349, "c": 8.265}, "sites": [["Ti", "4c", 0.2322, 0.25, 0.1664], ["P", "4c", 0.0879, 0.25, 0.863], ["P", "4c", 0.1203, 0.25, 0.4604]]}}, "notes_on_the_results": {"notes": ["Through its 9 P, Ti shares faces with 4 Ti, edges with 8 Ti, and corners with 4 Ti.", "Another structure of this formula, one built by analogy with a form of TiSb₂, in space group I4/mcm, lies 37 meV per atom above the crystal.", "The relaxed crystal is itself among the listed phases, one from the Materials Project, and the Materials Project or the COD lists a sample in its space group.", "No lower state came from starting with parallel spins.", "It has no gap, as the valence and conduction bands overlap, by at least 0.59 eV."]}, "run_times": {"relaxation_and_ground_state": ["r²SCAN single point, 5 runs (12 atoms): from 9 s (60 k-points, spin-polarised) to 18 s (528 k-points) on 4 vCPUs, summing to 65 s.", "r²SCAN relaxation (12 atoms, 240 k-points, 6 steps): 23 s on 4 vCPUs (Intel Xeon Platinum 8375C).", "r²SCAN single point with band energies, 2 runs (12 atoms, 270 k-points): 10 s (bands at 20 k-points) and 25 s (bands at 246 k-points) on 4 vCPUs (Intel Xeon 6975P-C).", "r²SCAN single point with band energies (12 atoms, 270 k-points, bands at 723 k-points): 3 s on one H100 GPU.", "Together these used 8.2 vCPU-minutes and 3 s of an H100."]}}